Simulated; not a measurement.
{"formula": "Zn3InGaO6", "space_group": "R3m", "property": "point defect", "of": {"defect": "Si on Ga's site"}, "method": {"name": "HSE06 supercell at one k-point, with the atoms held where r²SCAN left them after a search in PBEsol, and corrected for its size", "program": "VASP 6.6.1, with our DFT code for the band gap and the permittivities, and pydefect 0.10.1 for the correction"}, "notes": ["Charges from +1 to −1 were calculated, in a supercell of 99 atoms whose images lie 9.9 Å apart. There, at one mean-value k-point, away from Γ, VASP relaxed ten defect structures with PBEsol, and then, with r²SCAN, the best at each charge that the defect held. A relaxation stops, often at its first step in the second functional, once it is predicted to gain under 4 meV more in the first or 8 meV in the second, and that gain is counted. One that runs out of steps may have up to 50 meV left. The size correction (after Kumagai and Oba) uses a static permittivity of 9.6 to 11.5 by axis.", "Only the nearest neighbours are listed, so longer bonds may be left out.", "The remaining notes are on the crystal's structure and ground state.", "The gap of an oxide of Zn, Cd, In or tetravalent Sn in r²SCAN is often half the real one."], "caution": "Some of these results are doubtful; see the notes after them.", "values": {"host_band_gap_eV": 2.8, "stable_charges": [1, 0], "transition_levels": [{"charges": "+1/0", "above_valence_band_eV": 2.77, "below_conduction_band_eV": 0.03, "kind": "shallow donor"}]}, "structure": {"cell": {"a": 3.288, "c": 41.393}, "sites": [["Zn", "3a", 0, 0, 0], ["Zn", "3a", 0, 0, 0.1243], ["Zn", "3a", 0, 0, 0.5197], ["In", "3a", 0, 0, 0.2599], ["Ga", "3a", 0, 0, 0.3955], ["O", "3a", 0, 0, 0.0624], ["O", "3a", 0, 0, 0.1719], ["O", "3a", 0, 0, 0.3481], ["O", "3a", 0, 0, 0.4431], ["O", "3a", 0, 0, 0.5671], ["O", "3a", 0, 0, 0.9528]], "relaxed_in": "r²SCAN", "starting_structure": "a calculated one from the Materials Project"}, "ground_state": {"method": "r²SCAN", "program": "our DFT code", "energy_above_hull_meV_per_atom": 14, "magnetic_order": "none"}, "notes_on_the_results": {"notes": ["VASP then ran HSE06 on two of the defect's structures and on the perfect cell, with the atoms held. Those are the states that were stable in r²SCAN or might become so, and the hybrid hasn't tested any other charge. The valence-band top is the perfect cell's highest level, moved by r²SCAN's step from its k-point to the true top, and the gap of 2.8 eV is HSE06's by our DFT code.", "As the Fermi level rises through the gap, the defect's charge goes from +1 to 0. (+1/0) is shallow: no deeper state of its electron was found, and a hydrogen-like model with a calculated band mass of 0.23 free-electron masses binds it by roughly 0.03 eV. No negative state was found to be stable in the gap.", "Counting from the valence-band top, the study from r²SCAN's energies, in the same gap, has (+1/0) shallow, about 0.03 eV from the conduction-band bottom by a hydrogen-like model.", "At a charge of +1, it has 5 O at 1.71 to 1.81 Å, where Ga had 5 O at 1.90 to 1.97 Å.", "In HSE06 some of the charge is in a band at a charge of 0, so that state is left out.", "At a charge of −1 the extra electrons spread widely from each of the search's usual starting structures that settled in PBEsol, whose conduction band lies too low. So four distorted starting structures were relaxed again at a k-point where that band lies 0.60 eV higher. None gave a settled structure with those electrons localised in the gap. A DX centre isn't ruled out.", "These further numbers aren't settled. A state at a charge of 0 isn't counted, since some of the charge is in a band. If it is counted, then by HSE06's own states, at +1 and 0, (+1/0) lies 0.98 eV inside the conduction band. The energy of so spread an electron depends on the cell. At its one k-point, the perfect crystal's lowest empty level lies 1.24 eV above the conduction-band bottom, and the electron gains up to 0.11 eV by exchange with itself.", "A shallow level's depth isn't the hybrid's own, since the model takes its mass and permittivity from the study in r²SCAN. HSE06 often makes so wide a gap too narrow, by a few tenths of an eV or, in the widest, by over 2 eV, so levels may lie further from one edge or both than is given, and one just inside the true gap may be missed."], "on_the_method": {"known_error": "Twenty donors' levels were 0.13 eV from measured ones on average, but the eight deeper than 0.1 eV were 0.3 off and the worst 1.2."}}, "run_times": {"this_property": ["Our DFT code, r²SCAN single point (11 atoms, 100 k-points): 7 s on 4 vCPUs (Intel Xeon Platinum 8488C).", "Our DFT code, HSE06 single point with band energies (11 atoms, 100 k-points, bands at 1 k-point): 48 s on 16 vCPUs (AMD EPYC).", "Our DFT code, r²SCAN single point with band energies (11 atoms, 169 k-points, bands at 4 k-points): 10 s on 4 vCPUs (AMD EPYC).", "Our DFT code, r²SCAN DFPT Γ-point phonons, permittivity and Born charges with their ground state (11 atoms, 128 k-points, further k-points of its own for the field's response): 62 s on 16 vCPUs (AMD EPYC).", "pydefect, finite-size charge corrections, 10 runs: 2 s each on 4 vCPUs, summing to 20 s.", "Its runs, timed or not, include those on the perfect crystal, and the semilocal search for the defect's structures."]}}